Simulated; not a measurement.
{"formula": "MgNiPdSn", "space_group": "F-43m", "property": "relaxed structure and formation energy", "method": {"name": "r²SCAN", "program": "dft", "known_error": "On alloys and other crystals with few anions or none in our tests, it missed measured formation enthalpies by 0.05 eV per atom and volumes by 1.5% on average. Its competing phases and elements may have used any of our builds. Put on one zero, their energies agreed within 0.13 meV per atom in nine of ten, but about one magnetic run in fifty ended in another state."}, "notes": ["A learned potential took the relaxation's first steps, and DFT finished it. No distortion of lower symmetry was looked for, except any that an order of spins or orbitals brings, so the crystal may be unstable against one.", "The values with spin–orbit coupling rest on a further run, with no atom moved. All the others leave it out.", "The hull is built from a list of measured and predicted phases of these elements, in the same method. Most of those were relaxed by a learned potential and then loosely by DFT, which in a few left the potential's cell as it was.", "In our tests the cohesive energies of 22 transition metals missed by 0.4 eV per atom on average, and a compound carries its elements' errors in proportion.", "The states at the Fermi level are averaged over about 0.1 eV.", "Our list of phases has no other structure of this formula, so none was compared.", "r²SCAN puts grey tin, the reference for Sn, about 0.1 eV per atom too far below white tin, the metal (against the real difference in Mehl et al., arXiv:2010.07168). So a metal's formation energy can be about 0.1 eV too high for each Sn atom, as our fit to measured intermetallics also finds, with a wide scatter. That changes its energy above the hull only where elemental Sn is a competing phase."], "values": {"formation_energy_eV_per_atom": -0.417, "energy_above_hull_meV_per_atom": 57, "cohesive_energy_eV_per_atom": 3.85, "band_gap_eV": 0.0, "states_at_fermi_level_per_eV_per_atom": 0.42, "unenhanced_sommerfeld_coefficient_mJ_per_K2_per_mol_of_atoms": 0.98, "density_g_per_cm3": 8.21, "volume_Å3_per_atom": 15.58, "magnetic_order": "none", "formation_energy_with_spin_orbit_eV_per_atom": -0.414, "band_gap_with_spin_orbit_eV": 0.0, "states_at_fermi_level_with_spin_orbit_per_eV_per_atom": 0.42, "dimensions_of_bonding": 3, "is_polar": false, "nearest_neighbours_Å": {"Mg–Pd": 2.73, "Ni–Sn": 2.73}, "neighbours": {"Mg": "4 Pd at 2.73 Å, 4 Ni at 2.73 Å and 6 Sn at 3.15 Å", "Ni": "4 Sn at 2.73 Å, 4 Mg at 2.73 Å and 6 Pd at 3.15 Å", "Pd": "4 Mg at 2.73 Å, 4 Sn at 2.73 Å and 6 Ni at 3.15 Å", "Sn": "4 Ni at 2.73 Å, 4 Pd at 2.73 Å and 6 Mg at 3.15 Å"}, "lowest_mixture_of_other_formulas": [{"formula": "Ni6Sn5", "space_group": "C2/c", "share_of_atoms": 0.393, "formation_energy_eV_per_atom": -0.226, "structure_is_from": "our own calculations"}, {"formula": "MgPd", "space_group": "Pm-3m", "share_of_atoms": 0.357, "formation_energy_eV_per_atom": -0.717, "structure_is_from": "the Materials Project"}, {"formula": "Mg2Pd3Sn2", "space_group": "R3m", "share_of_atoms": 0.167, "formation_energy_eV_per_atom": -0.64, "structure_is_from": "OQMD"}, {"formula": "Mg2Ni3Sn2", "space_group": "R3m", "share_of_atoms": 0.083, "formation_energy_eV_per_atom": -0.277, "structure_is_from": "OQMD"}], "energy_above_that_mixture_meV_per_atom": 57}, "structure": {"cell": {"a": 6.294}, "sites": [["Mg", "4a", 0, 0, 0], ["Ni", "4c", 0.25, 0.25, 0.25], ["Pd", "4d", 0.75, 0.75, 0.75], ["Sn", "4b", 0.5, 0.5, 0.5]], "relaxed_in": "r²SCAN", "before_relaxation": {"source": "a calculated one from the Open Quantum Materials Database", "space_group": "F-43m", "cell": {"a": 6.337}, "sites": [["Mg", "4a", 0, 0, 0], ["Ni", "4c", 0.25, 0.25, 0.25], ["Pd", "4d", 0.75, 0.75, 0.75], ["Sn", "4b", 0.5, 0.5, 0.5]]}}, "notes_on_the_results": {"notes": ["The formation energy is relative to hcp Mg, ferromagnetic fcc Ni, fcc Pd (ferromagnetic in r²SCAN, unlike the real metal; the moments lower that metal by about 10 meV per Pd atom) and grey Sn.", "No lower state came from starting with parallel or opposed spins."]}, "run_times": {"relaxation_and_ground_state": ["The learned potential PET-OMat, first guess at the structure, which DFT may not use (4 atoms): 8 s on 4 vCPUs (AMD EPYC).", "r²SCAN single point, 7 runs: from 5 s (4 atoms, 8×8×8 k-mesh, light settings) to 19 s (8 atoms, 256 k-points, spin-polarised, light settings) on 4 vCPUs (AMD EPYC), summing to 70 s.", "r²SCAN relaxation, 2 runs (4 atoms): 10 s (9×9×9 k-mesh, 5 steps) and 18 s (15×15×15 k-mesh, 4 steps) on 4 vCPUs (AMD EPYC).", "r²SCAN single point with band energies (4 atoms, 9×9×9 k-mesh, bands at 132 k-points): 12 s on 4 vCPUs (AMD EPYC).", "r²SCAN single point with density of states (4 atoms, 13×13×13 k-mesh): 12 s on 4 vCPUs (AMD EPYC).", "r²SCAN+SOC single point with density of states (4 atoms, 13×13×13 k-mesh): 12 s on 16 vCPUs (AMD EPYC).", "Together these used 12 vCPU-minutes."]}}